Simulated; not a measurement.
{"step": "OH* → H* + O*", "face": "θ-CuAl₂(101)", "about": "Part of a network of reactions for the thermal atomic layer deposition of CuAl2 on itself. The slab was cut from the crystal at rev-vdW-DF2's lattice (a = 6.044, c = 4.870 Å), and is 6.3 Å thick, with its lowest 42% of atoms held and Al and Cu outermost. In rev-vdW-DF2 its surface energy is 20% above that of the lowest face that was tried, (001), at chemical potentials midway between those of the film's equilibria with its two neighbouring solids. In rev-vdW-DF2's tests of this slab with Cl, CO and an adatom, a finer k-mesh than the energies' moved an energy of adsorption by up to 0.03 eV (2.5%), a wider cell (where the site was the same) by 0.01 eV (1.1%), and more held layers by 0.11 eV (10.4%), where the percentages are of those energies' mean size. By rev-vdW-DF2's static energies this ending would take up more Al even at the film's Al-poor limit, so a lone fragment here binds to a face that would probably be partly covered. The film is taken to be this form of the crystal, though it may grow in another, or be amorphous.", "method": "Plane-wave PAW DFT in our DFT code. rev-vdW-DF2 made the structures and vibrations, from starts that learned potentials proposed, and r²SCAN+rVV10, optB88-vdW and RPBE are single points on those structures. optB88-vdW is close kin to rev-vdW-DF2, so their agreement shows little, and RPBE has no dispersion, so it binds large fragments too weakly. A star marks what is adsorbed. Each fragment is alone in its cell on a clean face, where a film that grows is crowded and rough. Energies are electronic, with no zero-point energy unless they say so. The slab is Al48Cu24, with its lowest 30 atoms held, in a cell of 1.41 nm² by 20 Å, with a dipole correction. Its k-mesh is 2×2 shifted for structures and 3×3 shifted for energies, which are extrapolated from a Gaussian smearing of 0.2 eV. Each energy had a search for lower electronic states. rev-vdW-DF2's also tested for a magnet, and the other methods have spin only where it found one. Wavenumbers are with the slab held still, so by the reduced mass the stretch of a bond to one of its atoms is too low, by up to about half where that atom is much the lighter. Reactants and products are each at their lowest found, and apart, from runs that aren't among those timed here. Atoms count as bonded within 1.22 times the sum of their covalent radii plus 0.1 Å, and hollows of different stacking aren't told apart.", "search": "The learned potential PET-MAD began 18 scans and 40 guesses with the bonds half made, and refined the lowest, which it also tried at 24 other places. Another learned potential climbed from 32 copies of the lowest tops. DFT tried 3 of the lowest paths, and a lower one may exist. Moves between sites and conformers are taken to be faster than the step. One calculator jumped between all these structures, which is the likely cause of any warning on its trajectory's energy.", "known_errors": ["Against 15 barriers of small molecules on Ru, Rh, Ir and NiAl, derived from measurements (three are those of functionals that match molecular beams, one of them RPBE), the mean absolute error was 0.41 eV (46% of the mean size) in rev-vdW-DF2, 0.50 (55%) in r²SCAN+rVV10, 0.35 (39%) in optB88-vdW and 0.16 (18%) in RPBE. On average rev-vdW-DF2 put the 7 from the gas 0.56 eV (77%) too low, the 5 splittings on the surface 0.29 eV (31%) too low and the 3 recombinations 0.28 eV (22%) too high. In rev-vdW-DF2, 29 differences between them of over 0.2 eV (0.87 on average) were 58% off, and 86% had the right sign. So rev-vdW-DF2 missed our pass mark (0.2 eV and 25%, with differences under 50% off and 85% right in sign). RPBE met it. Trends between faces are barely tested. No measured case had a halogen, a precursor or a large ligand, or was on Mo or a silicide.", "A random 162 steps were searched again on PET-MAD alone, about three times as hard and from another seed. In rev-vdW-DF2 its top was over 0.1 eV lower (about 14% of a typical barrier) in 24, and that much higher in 11. Only 10 of the lower ones were converged saddles that lead to the products, and those were at most 0.5 eV lower.", "As a test of the program alone, VASP made r²SCAN+rVV10 single points on the same structures for 1099 steps of smaller fragments without spin. Its barriers differed from our DFT code's by a mean 0.004 eV (0.6% of their mean size), and by at most 0.03."], "outcome": "The top is a saddle that was converged on DFT's forces, with a negative curvature along its mode. DFT relaxations from its two sides gave the structures before and after it. Those could stop at 0.05 eV/Å, so either may be a shelf and no true minimum.", "top_above_the_reactants_eV": {"rev-vdW-DF2": 0.82, "r²SCAN+rVV10": 0.93, "optB88-vdW": 0.78, "RPBE": 1.19, "range": "0.41 eV, 44% of their mean size (0.15 eV without RPBE)"}, "reaction_energy_eV": {"rev-vdW-DF2": -0.72, "r²SCAN+rVV10": -0.76, "optB88-vdW": -0.84, "RPBE": -0.35, "range": "0.49 eV, 73% of their mean size (0.12 eV without RPBE)", "signs": "agree"}, "rates": {"about": "By transition-state theory, at kT/h over the highest in free energy of the top and the two sides, with no tunnelling, diffusion or count of equivalent paths. Where two fragments meet, a constant is per site, and is to be multiplied by both coverages. The adsorbate's atoms vibrate harmonically on a rigid slab, with imaginary modes and those under 50 cm⁻¹ raised to that, which understates the entropy of what is loosely bound.", "°C": [200, 300, 400], "forward": {"rev-vdW-DF2_zero_point_change_to_the_top_eV": -0.19, "rev-vdW-DF2_prefactor_over_the_top_at_300_°C_per_s": "2.9e+12", "log10_rate_constant_per_s": {"rev-vdW-DF2": [5.7, 6.9, 7.7], "r²SCAN+rVV10": [4.5, 5.9, 6.9], "optB88-vdW": [6.1, 7.3, 8.1], "RPBE": [1.8, 3.7, 5.0], "range": [4.3, 3.6, 3.1], "range_without_RPBE": [1.6, 1.4, 1.2]}}, "backward": {"rev-vdW-DF2_zero_point_change_to_the_top_eV": -0.09, "rev-vdW-DF2_prefactor_over_the_top_at_300_°C_per_s": "1.2e+13", "log10_rate_constant_per_s": {"rev-vdW-DF2": [-2.5, 0.3, 2.3], "r²SCAN+rVV10": [-4.1, -1.0, 1.1], "optB88-vdW": [-3.4, -0.4, 1.6], "RPBE": [-2.4, 0.4, 2.3], "range": [1.7, 1.4, 1.2], "range_without_RPBE": [1.6, 1.3, 1.2]}}}, "in_rev-vdW-DF2": {"apart": {"OH*": "O to 1 Al and 1 Cu", "H*": "H to 1 Al and 1 Cu", "O*": "O to 3 Al"}, "along_the_path": {"before": {"eV_against_the_top_on_the_structures_mesh": -0.42, "parting_O1–H2_Å": 0.99, "bonded": "O to 3 Al"}, "top": {"eV_against_the_top_on_the_structures_mesh": 0.0, "parting_O1–H2_Å": 1.28, "bonded": "O to 3 Al; H to 1 Al"}, "after": {"eV_against_the_top_on_the_structures_mesh": -1.27, "parting_O1–H2_Å": 2.78, "bonded": "O to 3 Al; H to 1 Al and 1 Cu"}}, "at_the_top": {"bonds_to_the_slab_Å": {"O1–Al(s)": [1.85, 1.89, 2.1], "H2–Al(s)": [2.01]}, "bader_charge_e": -1.58, "bader_charges_e": {"O1": -1.63, "H2": 0.05}, "work_function_eV": {"clean": 4.6, "with_it": 4.57}, "largest_move_of_a_slab_atom_Å": 0.52, "wavenumbers_cm-1": "1385i 276 344 482 687 810", "structure_Å": "O1 0.00 0.00 -0.35; H2 -0.92 -0.81 0.03; Al(s) 0.96 -0.71 -1.81; Al(s) -1.35 1.27 -0.48; Al(s) 1.53 1.38 0.06; Al(s) -1.58 -2.71 0.04"}}, "run_times": ["a search for a fragment's poses with the learned potential PET-MAD (74 atoms): 112 s on 16 vCPUs (AMD EPYC).", "a search for a step's saddles with the learned potential PET-MAD (74 atoms): 1,655 s on 16 vCPUs (Intel Xeon).", "rev-vdW-DF2 search for a saddle and its ends in our DFT code, with the learned potential PET-MAD choosing the steps (74 atoms): 450 s on 16 vCPUs (AMD EPYC).", "rev-vdW-DF2 relaxation of a slab in our DFT code (72 atoms): 53 s on 16 vCPUs (Intel Xeon).", "rev-vdW-DF2 single point on a slab in our DFT code, with a search for lower electronic states, 3 runs (72 to 74 atoms): 13 to 413 s each on 16 vCPUs (AMD EPYC, Intel Xeon).", "r²SCAN+rVV10 single point on a slab in our DFT code, with a search for lower electronic states, 2 runs (72 to 74 atoms): 101 to 148 s each on 16 vCPUs (AMD EPYC, Intel Xeon).", "optB88-vdW single point on a slab in our DFT code, with a search for lower electronic states, 2 runs (72 to 74 atoms): 27 to 34 s each on 16 vCPUs (AMD EPYC).", "RPBE single point on a slab in our DFT code, with a search for lower electronic states, 2 runs (72 to 74 atoms): 50 to 85 s each on 16 vCPUs (Intel Xeon).", "searches for saddles and their ends with a learned potential, and not DFT (74 atoms): 10 s on one shared H100.", "rev-vdW-DF2 force constants of an adsorbate by finite differences in our DFT code (74 atoms): 204 s on 16 vCPUs (Intel Xeon)."]}